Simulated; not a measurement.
{"formula": "MgGaAlTe3Se", "space_group": "P1", "property": "dielectric response", "method": {"name": "r²SCAN perturbation theory for the field, and r²SCAN+rVV10 finite displacements for the vibrations, at 0 K", "program": "dft", "known_error": "In our tests against measurements, in r²SCAN, electronic permittivities of main-group and closed-shell compounds were typically 4% too high (65 crystals), and static ones under 20 were 4% off (85, mostly measured at room temperature)."}, "notes": ["The indices and the reflectance, at normal incidence, hold well below the gap and above the vibrations, and the polarisability is by Clausius and Mossotti's relation. A single permittivity is a mean over directions, and the single index and the reflectance follow from the mean electronic permittivity. The principal indices are listed lowest first, and the birefringence is their spread.", "Tensors have x along a and y in the plane of a and b, and a Born tensor is that of the atom at its site's listed position, with a row for each direction of the field. An element's sites are numbered in the structure's order.", "The listed frequencies are harmonic, at Γ and transverse, with each degenerate set given once. Stability away from Γ wasn't calculated.", "The static permittivity is for a cell that keeps its shape, so it leaves out any part from a piezoelectric strain.", "The values leave out spin–orbit coupling.", "The remaining notes are on the crystal's structure and ground state.", "The gap in r²SCAN+rVV10 is typically 20 to 30% too narrow, by our tests.", "With spin–orbit coupling a gap in r²SCAN+rVV10 is usually too narrow, so it needn't be nearer the real one than the gap without."], "structure": {"cell": {"a": 6.045, "b": 6.12, "c": 7.111, "alpha": 115.19, "beta": 113.92, "gamma": 90.94}, "sites": [["Mg", "1a", 0, 0, 0], ["Ga", "1a", 0.4735, 0.4727, 0.9912], ["Al", "1a", 0.2389, 0.712, 0.4775], ["Te", "1a", 0.0914, 0.5681, 0.7147], ["Te", "1a", 0.5966, 0.1132, 0.7126], ["Te", "1a", 0.8517, 0.858, 0.2654], ["Se", "1a", 0.377, 0.3757, 0.2534]], "relaxed_in": "r²SCAN+rVV10", "starting_structure": "a calculated one from the Open Quantum Materials Database"}, "values": {"static_permittivity": 9.26, "electronic_permittivity": 6.72, "ionic_permittivity": 2.54, "refractive_index": 2.59, "principal_refractive_indices": [2.554, 2.579, 2.642], "birefringence": 0.087, "reflectance_below_the_gap": 0.196, "electronic_polarisability_Å3_per_formula_unit": 33.2, "static_permittivity_tensor": [[9.23, -0.18, -0.01], [-0.18, 9.06, 0.06], [-0.01, 0.06, 9.5]], "electronic_permittivity_tensor": [[6.67, -0.04, -0.08], [-0.04, 6.56, 0.12], [-0.08, 0.12, 6.92]], "born_charges_e": [{"site": "Mg", "mean": 2.05, "tensor": [[2.13, -0.28, -0.02], [0.27, 2.25, 0.01], [-0.06, -0.07, 1.76]]}, {"site": "Ga", "mean": 2.55, "tensor": [[2.49, 0.42, -0.03], [-0.49, 2.41, 0.02], [0.12, 0.06, 2.76]]}, {"site": "Al", "mean": 2.4, "tensor": [[2.29, -0.54, 0], [0.52, 2.33, -0.05], [0, 0.07, 2.59]]}, {"site": "Te1", "mean": -1.66, "tensor": [[-1.44, 0.43, 0.32], [0.24, -1.82, 0.41], [0.3, 0.33, -1.7]]}, {"site": "Te2", "mean": -1.61, "tensor": [[-1.37, 0.4, -0.56], [0.19, -1.86, -0.4], [-0.57, -0.45, -1.61]]}, {"site": "Te3", "mean": -1.64, "tensor": [[-1.85, -0.2, -0.29], [-0.35, -1.43, 0.31], [-0.43, 0.43, -1.64]]}, {"site": "Se", "mean": -2.1, "tensor": [[-2.25, -0.24, 0.58], [-0.38, -1.88, -0.31], [0.64, -0.37, -2.16]]}], "infrared_active_frequencies_cm-1": [61, 68, 83, 88, 93, 102, 113, 141, 159, 201, 204, 224, 238, 245, 268, 290, 323, 341], "permittivity_that_each_adds": [0.06, 0.13, 0.06, 0.05, 0.03, 0.02, 0.03, 0.0, 0.0, 0.24, 0.22, 0.14, 0.37, 0.4, 0.34, 0.05, 0.21, 0.18], "other_optical_frequencies_cm-1": [], "highest_polar_longitudinal_frequency_cm-1": 357}, "ground_state": {"method": "r²SCAN+rVV10", "program": "dft", "energy_above_hull_meV_per_atom": 27, "magnetic_order": "none"}, "notes_on_the_results": {"notes": ["Of the 2.54 that the ions add to the mean permittivity, 0.40 comes from the vibration at 245 cm⁻¹ (kinetic energy 80% Mg and 14% Te), 0.37 from that at 238 cm⁻¹ (80% Mg and 11% Te) and 0.34 from that at 268 cm⁻¹ (64% Mg, 16% Al and 15% Se). The lowest vibration that adds 0.1 or more is at 68 cm⁻¹ (67% Te and 20% Se), and adds 0.13. The polar vibrations' mean frequency, weighted by what each adds and taken over inverse squares, is 169 cm⁻¹. That leaves out those under 68 cm⁻¹, which together add only 0.06.", "The lowest optical vibration's kinetic energy is 77% Te, and the highest one's 84% Al and 12% Se."]}, "run_times": {"this_property": ["r²SCAN+rVV10 finite-difference Γ-point phonons with their ground state (7 atoms, 96 k-points): 75 s on 16 vCPUs (AMD EPYC).", "r²SCAN DFPT permittivity and Born charges with their ground state (7 atoms, 96 k-points, further k-points of its own for the field's response): 50 s on 16 vCPUs (AMD EPYC).", "Together these used 33 vCPU-minutes."]}}